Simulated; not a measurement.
{"formula": "Ba2Ru4Ge3As", "space_group": "Amm2", "property": "Mössbauer parameters", "of": {"nucleus": "99Ru"}, "method": {"name": "r²SCAN", "program": "dft", "known_error": "In our tests its isomer shifts missed 11 measured ones by 0.06 mm/s on average, of a range of 1.9."}, "notes": ["The parameters are for atoms at rest. Velocities are for the γ ray of 89.4 keV. The coupling is eQVzz, for the excited level's tabulated quadrupole moment Q of +231 mb (Stone, IAEA, INDC(NDS)-0833, 2021).", "The isomer shift is against Ru metal, from the density at the nucleus by a straight line that is fitted to the measured shifts of 11 sites. Four of those are complex ions, which we calculated in salts of our own choice. We haven't compared this nucleus's calculated couplings with measured ones."], "structure": {"cell": {"a": 6.119, "b": 6.128, "c": 11.303}, "sites": [["Ba", "2a", 0, 0, 0], ["Ba", "2b", 0.5, 0, 0.5028], ["Ru", "8f", 0.251, 0.2448, 0.2499], ["Ge", "2a", 0, 0, 0.3517], ["Ge", "2a", 0, 0, 0.6578], ["Ge", "2b", 0.5, 0, 0.8408], ["As", "2b", 0.5, 0, 0.1512]], "relaxed_in": "r²SCAN", "starting_structure": "a calculated one, made by putting other elements into a structure from the Materials Project or the Crystallography Open Database and relaxing it with the learned potential PET-OMat"}, "values": {"sites": {"Ru": {"isomer_shift_mm_per_s": -0.52, "quadrupole_coupling_mm_per_s": 0.43, "Vzz_1e21_V_per_m2": 5.56, "asymmetry": 0.02, "Vzz_axis": "at 59° to its shortest bond (to Ge)"}}}, "ground_state": {"method": "r²SCAN", "program": "dft", "energy_above_hull_meV_per_atom": 19, "magnetic_order": "none"}, "notes_on_the_results": {"notes": ["By Löwdin's projections, Ru's d orbitals hold 7.52 electrons, and dxy + dx²−y² − (dxz + dyz)/2 − dz² is −0.25, with z along the axis of Vzz. These counts move charge from anions to cations, so they compare only between sites with like neighbours, and to about 0.03 electron. A positive imbalance makes Vzz more positive, but uneven p orbitals, which aren't counted, often outweigh it."]}, "run_times": {"this_property": ["r²SCAN single point with electric field gradients, 2 runs (10 atoms): 32 s (896 k-points) and 52 s (1,890 k-points) on 16 vCPUs (AMD EPYC).", "r²SCAN single point (10 atoms, 448 k-points): 62 s on 4 vCPUs (AMD EPYC).", "Together these used 27 vCPU-minutes."]}}